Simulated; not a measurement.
{"formula": "CaLaAl", "space_group": "C2/m", "property": "electric field gradients and quadrupole couplings", "method": {"name": "r²SCAN", "program": "dft", "known_error": "These runs use the DFT code's usual PAW data, as the ground state did."}, "notes": ["The gradients are for atoms at rest. Vzz is the tensor's principal value of largest size. A coupling is the size of eQVzz/h, for the isotope's tabulated quadrupole moment Q (Stone, IAEA, INDC(NDS)-0833, 2021).", "The gradients are those of the magnetic state, whose order, uneven filling of the orbitals or slight distortion can give a site a gradient or an asymmetry that the structure's symmetry forbids. Where it makes a site's atoms differ, the largest is given. An NQR line leaves out the hyperfine field of that order, which would split it."], "caution": "Some of these results are doubtful; see the notes after them.", "structure": {"cell": {"a": 11.355, "b": 5.308, "c": 6.89, "beta": 116.74}, "sites": [["Ca", "4i", 0.1912, 0, 0.1264], ["La", "4i", 0.4432, 0, 0.6863], ["Al", "4i", 0.1317, 0, 0.6128]], "relaxed_in": "r²SCAN", "starting_structure": "a calculated one from the Alexandria database"}, "values": {"sites": {"Ca": {"Vzz_1e21_V_per_m2": -1.31, "asymmetry": 0.88, "isotope": "43Ca", "quadrupole_coupling_size_MHz": 1.3, "highest_NQR_line_MHz": 0.255}, "La": {"Vzz_1e21_V_per_m2": 11.8, "asymmetry": 0.02, "isotope": "139La", "quadrupole_coupling_size_MHz": 58.8, "highest_NQR_line_MHz": 12.6}, "Al": {"Vzz_1e21_V_per_m2": -1.37, "asymmetry": 0.99, "isotope": "27Al", "quadrupole_coupling_size_MHz": 4.85, "highest_NQR_line_MHz": 1.28}}}, "ground_state": {"method": "r²SCAN", "program": "dft", "energy_above_hull_meV_per_atom": 69, "magnetic_order": "antiferromagnetic"}, "notes_on_the_results": {"notes": ["At Ca and La, a coarser mesh of k-points may change the gradient by up to a quarter, or by 0.04 × 10²¹ V/m² where it is small.", "Where the asymmetry is near 1, Vzz's sign and axis say little.", "The remaining notes are on the crystal's structure and ground state.", "The crystal lies 69 meV per atom above another structure of this formula, one from OQMD in space group P6_3/mmc.", "DFT often gives a metal weak moments that the real one lacks, so this one's may not be real."]}, "run_times": {"this_property": ["r²SCAN single point with electric field gradients (12 atoms, 540 k-points, spin-polarised): 3.7 min on 16 vCPUs (Intel Xeon).", "r²SCAN single point with electric field gradients on a coarser k-mesh as a check (12 atoms, 270 k-points, spin-polarised): 94 s on 16 vCPUs (Intel Xeon).", "Together these used 85 vCPU-minutes."]}}